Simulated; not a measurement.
{"property": "capture of carriers at a defect's level", "host": "orthorhombic Si₂N₂O", "formula": "Si2N2O", "space_group": "Cmc2_1", "defect": "Ti on a site of Si", "symbol": "Ti_Si", "level": "(-1/-2)", "series": ["Capture at the levels of Ti_Si in orthorhombic Si₂N₂O", "Capture at the (-1/-2) level of Ti_Si in orthorhombic Si₂N₂O, alone and with a neighbouring defect", "Capture at the (-1/-2) level of defects on a site of Si in orthorhombic Si₂N₂O", "Capture at the (-1/-2) level of Ti on a cation's site, in several hosts"], "method": "Every value is calculated by DFT, and not measured, in our plane-wave PAW DFT code. Each is under its method's name: the screened hybrid HSE06; DD-r²SCAN, which is r²SCAN with a share of 1/ε∞ = 0.311 of unscreened exact exchange; the middle-range hybrid HISS; or plain r²SCAN, whose gap is too narrow. The cell has 160 sites, on r²SCAN's lattice, with one mean-value k-point and smooth cutoffs centred on 510 eV (HSE06 and HISS) and 540 eV (DD-r²SCAN and r²SCAN). Each charge's start came from a search of many sites, shapes and spins in r²SCAN and HSE06. HSE06 relaxed those starts. To find two states that a downhill path joins, one charge's structure is then given the other charge and relaxed. Each method relaxed both states at those spins, and followed each along the line through the minima, with closed shells kept unpolarised. Lower electronic states were searched for at both minima's structures, and not at the other points. The points take a looser SCF tolerance than the default, which moved a test's energy by under 0.2 meV. Where the carrier leaves its orbital on the defect, the difference of the two curves is extended as a straight line. Levels have Kumagai and Oba's correction (Phys. Rev. B 89, 195205), and count from that method's own band edges. The ions beyond the cell are added, as a second vibration that a point charge displaces, to the relaxation energies, Huang–Rhys factors, light, barriers and cross-sections. Cross-sections follow Alkauskas, Yan and Van de Walle (Phys. Rev. B 90, 075202), on each method's anharmonic curves. All take HSE06's electron–phonon coupling with the bands within 26 meV of the edge, uncorrected for the cell's charge, and a point charge's Sommerfeld factor at HSE06's harmonic mean mass. That analysis is by our own code. There is no spin–orbit coupling, dispersion term, vibrational entropy or narrowing of the gap by vibrations.", "lab_check": {"result": "This kind missed most of the marks that were set before it was compared with measurements. Only its levels passed. The figures are HSE06's, mostly for Si, Ge and GaN, and no gate oxide or silicon nitride was checked.", "levels": "Passed in HSE06 and DD-r²SCAN, and missed in the other two. 55 of 57 were found, and missed by 0.13 eV on average (10% of the gap), and by up to 0.67. DD-r²SCAN's missed by 0.13, HISS's by 0.18 and r²SCAN's by 0.28. Differences within a host missed by 0.14 eV, which is 90% of their mean size, though those over 0.2 eV had the right sign in 93% of pairs. The only three in oxides (Ga₂O₃ and ZnO) were all about 0.4 eV too shallow (34 to 71% of their depth). HSE06's gaps of GaN and AlN are 8% too narrow, and the other hybrids' 5 to 16% too wide. Oxides' gaps may be further off.", "relaxation_energies": "Missed. 20 were too large by 0.17 eV on average (53% of the measured mean), as an offset and not a factor, and the other hybrids' were larger still. In GaN about 0.07 eV of that comes from how the measured ones are defined. Changes within a host were good to 28%, and those over 0.1 eV had the right sign in 96% of pairs. Ten phonon energies were 37% too low, largely as they leave out the ions beyond the cell.", "light": "Missed. All 16 energies were too low, by 0.45 eV on average (17%; DD-r²SCAN's missed by 12% and HISS's by 11%) and by up to 1.3 in ZnO, though changes over 0.2 eV within a host all had the right sign. Ten widths in GaN were within 11% on average, but their order was unreliable.", "cross_sections": "Missed badly. 30 of 44 got a value. The 16 that release under three times their relaxation energy were off by a median factor of 10, and by up to 10⁵. The other 14 were off by a median factor of about 6,000, and by up to 10¹⁰ or more, nearly all too low, as were all 7 at attractive centres.", "barriers": "Missed. The cross-sections' own had a value for only 11, which missed by 0.02 eV on average, or as much as their size. Of the 16 classical barriers on the curves, 8 were under 0.1 eV, and the rest were 0.12 to 2.3 eV. So a high barrier or a small cross-section here doesn't show that the real capture is slow."}, "known_error": "A random sample, of 69 levels of 25 defects, was repeated in HSE06 in a cell about twice as large, at one k-point. In gaps over 2 eV the levels moved by 0.3% of the gap on average, the relaxation energies by 1.5% of their mean and the barriers by 5% of theirs. In narrower gaps those were 1.3%, 7% and 27%, the last mostly in a few cases. Cross-sections typically moved under twofold, but at worst by over 10⁵ (in Ge). By the later, fuller set of those repeats, about one in nine distances between the minima, and one in seven Huang–Rhys factors, moved by 10% or more. Searching 26 crossings in all coordinates changed their barriers by about 20% of their mean, and lowered 5 by over 0.1 eV. In a small cell, VASP's HSE06 repeated 172 sums of the two relaxation energies to 0.3% of their mean in the wider gaps, and to 0.5% in the narrower. In one more it ended in another electronic state, and was 55% higher. A barrier that rests on an extended curve is rough. Searching 47 defects again, with three times the random moves, found a state that was over 0.1 eV lower at 5 of their 154 stable charges (3%), all in oxides.", "definitions": "Q is the mass-weighted distance along the straight line from the higher charge's minimum (x = 0) to the lower's (x = 1). A charge's relaxation energy is its energy at the other's structure above its own minimum. Its phonon energy is from the cell's curvature along Q about that minimum, and its Huang–Rhys factor counts the phonons in its relaxation. A barrier on the curves is the least classical energy at which the two states meet, with the carrier at its band's edge. Tunnelling or a crossing off the line can make a real activation energy far lower, and a repulsive centre's field adds to it. Marcus's is (released − λ)²/4λ, for the mean relaxation energy λ, where the two are within twofold. A capture is inverted if it releases more than the final charge's relaxation energy. Light's energies are vertical ones, between the level and that band's edge. They're given where they lie in the gap and both charges keep the carrier on the defect, and don't show that it glows. A width is at half height, for a Gaussian. It takes one vibration along the line for all those in the cell, and so is narrower than they would give wherever soft and stiff ones both take part. A cross-section is for direct capture by many phonons alone, into one final structure, and is the coefficient over √(3kT/m), with the density-of-states mass. It leaves out capture through excited or hydrogen-like states, other vibrations, Auger capture and light, so a real one can be far larger. The carrier is taken to be in its band, though many oxides trap holes by themselves. A host's atom between the sites, with an empty site beside it, has sometimes just swung aside by about 1 Å, with its bonds whole. A small v is a vacancy.", "notes_with_values_in_HSE06_unless_they_name_another_method": ["Some of these results are doubtful; see the notes after them."], "band_gap_eV": {"HSE06": 6.6, "DD-r²SCAN": 8.05, "HISS": 7.43, "r²SCAN": 5.63}, "level_above_valence_band_eV": {"HSE06": 6.48, "DD-r²SCAN": 7.28, "HISS": 6.95, "r²SCAN": 5.85}, "distance_between_the_minima_u½Å": {"HSE06": 1.58, "DD-r²SCAN": 1.68, "HISS": 1.68, "r²SCAN": 1.56}, "longest_move_of_an_atom_Å": {"HSE06": 0.21, "DD-r²SCAN": 0.24, "HISS": 0.24, "r²SCAN": 0.2}, "part_of_each_relaxation_energy_from_ions_beyond_the_cell_eV": 0.24, "states": [{"charge": -1, "net_spin_μB": 1, "structure_in_HSE06": "One Ti lies on a 4-fold site of Si, with 1 O at 1.84 Å and 3 N at 1.96 to 1.97 Å.", "relaxation_energy_eV": {"HSE06": 0.9, "DD-r²SCAN": 1.0, "HISS": 1.0, "r²SCAN": 0.85}, "phonon_energy_meV": {"HSE06": 48, "DD-r²SCAN": 49, "HISS": 48, "r²SCAN": 47}, "Huang_Rhys_factor": {"HSE06": 16.0, "DD-r²SCAN": 17.0, "HISS": 17.0, "r²SCAN": 15.0}}, {"charge": -2, "net_spin_μB": 2, "structure_in_HSE06": "One Ti lies on a 4-fold site of Si, with 1 O at 1.91 Å and 3 N at 2.05 to 2.08 Å.", "relaxation_is_a_rough_one_from_an_extended_curve_in": "r²SCAN", "relaxation_energy_eV": {"HSE06": 0.83, "DD-r²SCAN": 0.93, "HISS": 0.93, "r²SCAN": 0.74}, "phonon_energy_meV": {"HSE06": 44, "DD-r²SCAN": 44, "HISS": 44, "r²SCAN": 42}, "Huang_Rhys_factor": {"HSE06": 15.0, "DD-r²SCAN": 17.0, "HISS": 17.0, "r²SCAN": 14.0}}], "electron_capture": {"reaction": "Ti_Si(-1) + e⁻ → Ti_Si(-2)", "centre": "repulsive", "energy_released_eV": {"HSE06": 0.12, "DD-r²SCAN": 0.77, "HISS": 0.48, "r²SCAN": -0.22}, "barrier_on_the_curves_eV": {"DD-r²SCAN": 0.01, "HISS": 0.06}, "Marcus's_barrier_eV": {"HSE06": 0.16, "DD-r²SCAN": 0.01, "HISS": 0.06, "r²SCAN": 0.32}, "absorbed_light_that_frees_the_carrier_eV": {"HSE06": 1.01, "DD-r²SCAN": 1.76, "HISS": 1.48, "r²SCAN": 0.63}, "doubts_on_the_cross_section": "With the coupling at Ti_Si(-1) instead, HSE06 gives 1.1e-22 cm².", "direct_multiphonon_cross_section_at_300_K_cm²": {"HSE06": "under 1e-24", "DD-r²SCAN": 2.6e-22, "HISS": 5.4e-23, "r²SCAN": "under 1e-24"}, "in_HSE06": {"coupling_eV_per_u½Å": 0.0004, "coupling_taken_at": "Ti_Si(-2)", "Sommerfeld_factor_at_300_K": 0.00042}}, "hole_capture": {"reaction": "Ti_Si(-2) + h⁺ → Ti_Si(-1)", "centre": "attractive", "energy_released_eV": {"HSE06": 6.48, "DD-r²SCAN": 7.28, "HISS": 6.95, "r²SCAN": 5.85}, "barrier_rests_on_an_extended_curve_in": "HSE06, DD-r²SCAN, HISS and r²SCAN", "barrier_on_the_curves_eV": {"HSE06": "over 2.5", "DD-r²SCAN": "over 2.5", "HISS": "over 2.5", "r²SCAN": "over 2.5"}, "Marcus's_barrier_eV": {"HSE06": "over 2.5", "DD-r²SCAN": "over 2.5", "HISS": "over 2.5", "r²SCAN": "over 2.5"}, "emitted_light_eV": {"HSE06": 5.58, "DD-r²SCAN": 6.28, "HISS": 5.95, "r²SCAN": 5.0}, "its_width_at_0_K_eV": {"HSE06": 0.59, "DD-r²SCAN": 0.61, "HISS": 0.61, "r²SCAN": 0.58}, "doubts_on_the_cross_section": "In HSE06 the capture releases over three times its relaxation energy, where one vibration gives far too little, and other routes usually take over. An attractive centre often captures much faster through its hydrogen-like states.", "direct_multiphonon_cross_section_at_300_K_cm²": {"HSE06": "under 1e-24", "DD-r²SCAN": "under 1e-24", "HISS": "under 1e-24", "r²SCAN": "under 1e-24"}, "in_HSE06": {"coupling_eV_per_u½Å": 0.036, "coupling_taken_at": "Ti_Si(-1)", "Sommerfeld_factor_at_300_K": 82.0}}, "agreement_between_methods": {"the_level_lies": {"in the gap's upper half": "HSE06, DD-r²SCAN and HISS", "outside the gap": "r²SCAN"}, "the_lower_barrier_on_the_curves_is": {"the electron's": "HSE06, DD-r²SCAN, HISS and r²SCAN"}, "the_electron's_capture_is": {"not inverted": "HSE06, DD-r²SCAN, HISS and r²SCAN"}, "the_hole's_capture_is": {"inverted": "HSE06, DD-r²SCAN, HISS and r²SCAN"}, "range_of_λ_among_the_hybrids_as_percent_of_its_mean": 11}, "atoms_in_HSE06": {"orbital_that_takes_the_carrier": "By Löwdin's projections at x = 0.5 and one k-point, which can make like atoms differ, it has 83% on Ti1 (mostly d), and 0% on the half of the atoms that is furthest from the defect.", "bonds_and_near_distances_that_change_most_Å_from_-1_to_-2": ["N3–Ti1 1.971 → 2.078", "N2–Ti1 1.969 → 2.066", "N1–Ti1 1.956 → 2.052", "O1–Ti1 1.838 → 1.912", "Si2–N3 1.672 → 1.640", "Si1–N2 1.668 → 1.637"], "columns": "atom | place at x = 0, in Å from the defect's middle | move to x = 1, in Å | moments at x = 0 and 1, in μB | Bader charges likewise", "nearest_atoms": ["Ti1 | 0.00 0.00 0.00 | 0.07 0.05 0.01 | 0.84 1.58 | 1.94 1.54", "O1 | 1.75 0.51 0.26 | 0.10 0.12 0.14 | 0.01 0.03 | -1.53 -1.59", "N1 | -1.30 1.22 0.79 | -0.10 0.03 0.00 | 0.01 0.04 | -2.25 -2.33", "N2 | -0.47 -0.29 -1.89 | -0.02 -0.01 -0.05 | 0.03 0.05 | -2.25 -2.34", "N3 | -0.50 -1.75 0.75 | 0.05 -0.08 -0.01 | 0.02 0.05 | -2.25 -2.34", "Si1 | -0.12 -1.80 -2.50 | -0.01 0.00 0.00 | 0.01 0.02 | 3.24 3.23", "Si2 | -1.41 -2.91 -0.05 | 0.02 -0.01 0.00 | 0.01 0.02 | 3.23 3.23", "N4 | 4.23 1.09 0.70 | 0.11 -0.01 -0.01 | 0.00 0.00 | -2.39 -2.39"]}, "curves_in_HSE06": {"columns": "x | Q in u½Å | the cell's energy in eV above its own minimum, of Ti_Si(-1) | of Ti_Si(-2). Brackets mark a point that the curve leaves out, as one charge's electrons are changing their state there or before it, and a dash one that wasn't obtained.", "points": ["-1.87 | -2.96 | 2.604 | –", "-1.39 | -2.19 | 1.406 | –", "-0.92 | -1.45 | 0.607 | (1.788)", "-0.45 | -0.72 | 0.146 | 1.236", "0.00 | 0.00 | 0.000 | 0.585", "0.25 | 0.40 | 0.043 | 0.328", "0.50 | 0.79 | 0.168 | 0.145", "0.75 | 1.19 | 0.374 | 0.036", "1.00 | 1.58 | 0.656 | 0.000", "1.49 | 2.36 | 1.422 | 0.137", "2.03 | 3.21 | 2.558 | 0.594", "2.59 | 4.09 | (4.026) | 1.393", "3.19 | 5.04 | – | 2.592"]}, "host_crystal": {"primitive_cell_Å": ["0.0000 0.0000 4.8559", "4.4423 2.7505 0.0000", "-4.4423 2.7505 0.0000"], "supercell_matrix": [[-2, 2, 1], [-2, -2, -1], [0, -2, 1]], "nearest_image_Å": 13.5, "means_over_directions_in_r²SCAN": {"optical_permittivity": 3.21, "static_permittivity": 5.98, "mean_longitudinal_optical_phonon_meV": 130}, "masses_of_one_band_and_valley_in_HSE06": {"electron": {"density_of_states": 0.46, "harmonic_mean": 0.46}, "hole": {"density_of_states": 2.3, "harmonic_mean": 2.3}}}, "notes_on_the_results": {"notes_with_values_in_HSE06_unless_they_name_another_method": ["Ti_Si(-2) is never the lowest charge (a negative U), by at least 0.35 eV: -1 and -3 are equal at 6.13 eV from the valence band's edge.", "In r²SCAN the search's lowest Ti_Si(-2) had a net spin of 0 μB, but that method's values here are at HSE06's spin.", "In r²SCAN the level lies outside the gap, so one of the two charges would give up its carrier to a band."]}, "run_times": ["HSE06 relaxation and search for lower electronic states in our DFT code, 3 runs (160 atoms): 27 to 36 s each on one H100.", "HSE06 in our DFT code: both charges' relaxations, the points of both curves, and the searches for lower electronic states (160 atoms): 216 s on one H100.", "HSE06 relaxation of the perfect supercell, and band edges in the primitive cell, in our DFT code (160 atoms): 15 s on one H200.", "HSE06 electron–phonon couplings with the band edges in our DFT code (160 atoms): 162 s on one H100.", "DD-r²SCAN in our DFT code: both charges' relaxations, the points of both curves, and the searches for lower electronic states (160 atoms): 343 s on one H100.", "DD-r²SCAN relaxation of the perfect supercell, and band edges in the primitive cell, in our DFT code (160 atoms): 26 s on one H200.", "HISS in our DFT code: both charges' relaxations, the points of both curves, and the searches for lower electronic states (160 atoms): 268 s on one H100.", "HISS relaxation of the perfect supercell, and band edges in the primitive cell, in our DFT code (160 atoms): 36 s on one H200.", "r²SCAN in our DFT code: both charges' relaxations, the points of both curves, and the searches for lower electronic states (160 atoms): 951 s on 32 vCPUs (AMD EPYC 9755).", "r²SCAN relaxation of the perfect supercell, and band edges in the primitive cell, in our DFT code (160 atoms): 18 s on 32 vCPUs (AMD EPYC)."]}